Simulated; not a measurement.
{"material": "amorphous SiO₂/largely crystalline HfO₂ with an oxide layer of 50% Mg and 50% Rb", "family": "dipole layers between amorphous silica and largely crystalline hafnia", "design": {"dopant": "Rb", "codopant": "Mg", "share": 50}, "added_cations_1e14_per_cm2": {"Mg": 3.63, "Rb": 3.63}, "method": "Learned potentials made this structure. NEP89 quenched the two films, and PET-MAD relaxed them, and then, with every mass set to 25 u, melted the middle of the stack at 5000 K, held it at 3200 K for 4.5 ps, cooled it to 1400 K in 9 ps and then to 100 K, and relaxed it. r²SCAN at 500 eV (PAW, Γ point, dipole correction) then relaxed it for up to 12 steps, towards 0.12 eV/Å. Atoms tagged 0 stayed where the potentials put them, and those tagged 2 moved as one body. The undoped stacks' and crystalline oxides' values were calculated beforehand in the DFT code, with the same PAW files. A threshold shift is the vacuum step of a blank, which is the same stack with a layer of HfO₂, less this stack's.", "check_against_measurements": "This method missed its check: for six elements, differences between mean shifts were 0.32 V off, where 0.25 was allowed and predicting no change gives 0.44. That supports a large change's direction, and not its size. The other quantities are unchecked. No measured shift was compared for Rb.", "limits": "There is no silicon channel, gate metal or fixed charge, and the layer was put at the interface by hand. The potentials have no explicit long-range electrostatics. PET-MAD's energies favour large dipoles more than r²SCAN's do, so it probably exaggerates differences between layers. The slab's free faces can set its gap. The melt's height is fixed by an assumed volume for each oxide, which the added thickness mostly repeats.", "note": "This is one small glass. Its step scatters from glass to glass by 0.6 to 1.2 V, depending on the layer, so only the mean of many is a prediction. A state's shares are as the DFT code divides it among the atoms, and another division would give other shares.", "zero_of_the_shifts": "The blank only adds HfO₂ to HfO₂, which should shift nothing, yet its vacuum step lies 0.26 ± 0.05 V from that of the stack with no layer, for an unknown cause. So the zero of these shifts is unsure by about that much, and those from the blank were mostly more negative than the measured ones.", "threshold_shift_of_all_cells_V": {"mean": -1.329, "standard_error": 0.092, "cells": 126, "mean_from_the_stack_with_no_layer": -1.071}, "r2SCAN": {"vacuum_step_hafnia_less_silica_eV": 0.932, "slab_gap_eV": 3.401, "highest_filled_state_shares": {"O": 0.95, "Si": 0.0, "Hf": 0.05, "Rb": 0.0, "Mg": 0.0}, "lowest_empty_state_shares": {"O": 0.67, "Si": 0.31, "Hf": 0.0, "Rb": 0.02, "Mg": 0.0}, "threshold_shift_V": -1.666, "largest_force_left_eV_per_angstrom": 0.607, "dopants": {"Mg": {"effective_coordination_number": 3.87, "oxygen_bond_angstrom": 1.983, "share_of_its_oxygens_on_Si": 0.41, "share_of_its_oxygens_on_Hf": 0.71}, "Rb": {"effective_coordination_number": 7.37, "oxygen_bond_angstrom": 2.878, "share_of_its_oxygens_on_Si": 0.61, "share_of_its_oxygens_on_Hf": 0.55}}, "Si_O_Si_bridges": 43, "oxygens_on_one_Si": 10, "O_O_bonds": 0}, "structure_from_the_learned_potentials": {"cell_angstrom": [10.5, 10.5, 29.0], "elements": "O O Si O O O O O O O Si O O O Si Si O O Si Si O O Si Si O O Si O Si Si O Si Si Si Si Si O Si Si O Si O Si O O O O O Si O O O O O O Si O O O O O O O Si O O Si O O O O O O Hf Hf Hf O O O Hf O O O O O Hf O O O Hf Hf Hf O O O Hf O O O O O Hf O O O O O O O Hf O O O O Hf O Hf O O Hf Hf O O O Hf O O O O O Hf O Hf Hf Hf Hf O Hf O O O Hf O Hf O O O O Rb O Mg Rb Mg Mg Mg O Rb Rb", "tags": "10100010110100101111011010000011100011111111101011110000100000100001011122112221211122111112122221211212212122121111121221112222222111121112222111111111111111", "positions_angstrom": [[8.572, 8.674, 10.254], [10.096, 2.97, 6.273], [1.766, 0.512, 10.994], [10.276, 7.886, 8.396], [8.275, 9.634, 7.753], [0.673, 5.413, 7.514], [8.077, 4.752, 10.675], [6.567, 9.819, 5.608], [1.232, 6.34, 9.969], [3.079, 10.312, 11.571], [7.968, 6.648, 6.622], [3.349, 6.985, 14.454], [10.433, 0.871, 7.817], [6.603, 4.826, 8.614], [4.665, 7.62, 13.711], [10.237, 1.318, 6.263], [5.524, 4.504, 15.774], [8.55, 1.968, 13.767], [8.238, 1.564, 12.256], [1.541, 5.117, 10.994], [8.426, 7.992, 5.766], [4.092, 2.384, 11.686], [6.2, 4.926, 14.377], [3.906, 7.888, 8.172], [4.28, 7.595, 12.144], [9.047, 0.356, 5.638], [1.273, 0.52, 8.648], [5.052, 3.951, 6.792], [8.095, 9.594, 6.14], [8.754, 8.41, 8.704], [5.371, 4.156, 10.611], [5.241, 7.933, 10.901], [4.047, 3.269, 10.291], [2.573, 0.771, 6.108], [4.541, 2.48, 7.243], [5.128, 10.182, 6.273], [1.082, 1.173, 12.284], [2.299, 5.688, 14.103], [7.896, 8.996, 11.716], [5.838, 6.492, 13.898], [6.578, 5.133, 10.184], [6.293, 9.098, 11.333], [5.365, 2.429, 12.769], [2.763, 4.248, 10.353], [1.867, 5.668, 12.513], [2.347, 10.496, 7.544], [7.265, 7.136, 16.361], [4.578, 6.407, 8.023], [9.335, 3.757, 10.317], [0.163, 4.271, 11.078], [6.18, 6.637, 10.584], [8.932, 2.326, 10.977], [7.896, 7.128, 8.191], [5.435, 1.147, 6.955], [3.135, 2.264, 6.447], [9.962, 4.317, 7.235], [8.46, 10.486, 12.014], [4.354, 2.448, 8.85], [2.32, 7.533, 7.933], [6.473, 6.124, 6.265], [8.878, 5.3, 6.512], [1.109, 0.936, 5.428], [4.33, 8.389, 9.648], [0.96, 6.769, 8.408], [9.624, 3.639, 8.682], [4.681, 8.892, 7.158], [5.628, 5.337, 7.415], [1.928, 1.623, 9.675], [3.78, 10.468, 5.349], [8.278, 8.033, 12.905], [5.774, 3.932, 13.196], [0.924, 10.006, 9.896], [5.645, 5.699, 21.64], [6.9, 2.197, 23.222], [1.44, 0.45, 16.508], [3.606, 3.569, 16.32], [8.368, 5.701, 21.827], [5.646, 2.198, 21.64], [5.608, 0.448, 23.597], [2.259, 7.654, 16.388], [5.606, 7.454, 23.596], [2.781, 0.433, 15.005], [9.654, 0.497, 20.018], [3.687, 9.222, 16.848], [0.353, 3.95, 23.588], [9.484, 7.45, 22.115], [5.028, 9.017, 14.343], [5.782, 9.008, 18.422], [6.279, 3.983, 18.464], [8.247, 1.381, 15.684], [5.377, 2.149, 19.02], [6.902, 9.196, 23.222], [4.15, 4.144, 19.942], [3.12, 2.2, 21.836], [5.648, 9.195, 21.638], [9.482, 3.95, 22.114], [0.354, 0.449, 23.589], [9.134, 9.155, 17.964], [8.37, 9.199, 21.828], [9.78, 7.498, 19.972], [2.934, 4.272, 14.515], [4.232, 7.452, 22.126], [2.214, 7.594, 18.375], [8.049, 7.448, 23.645], [2.794, 3.95, 23.648], [4.645, 1.863, 17.09], [5.606, 3.952, 23.597], [9.333, 5.314, 17.384], [8.047, 3.95, 23.64], [1.645, 9.198, 23.222], [10.093, 0.948, 16.129], [0.352, 7.449, 23.589], [1.576, 10.243, 18.441], [4.811, 1.566, 14.003], [7.406, 4.931, 17.027], [6.749, 0.137, 15.84], [4.766, 0.104, 15.62], [0.396, 5.694, 21.632], [7.436, 6.323, 18.898], [1.646, 5.697, 23.22], [6.901, 5.7, 23.221], [1.164, 5.065, 19.13], [4.186, 0.484, 19.807], [1.037, 8.981, 15.908], [9.483, 0.45, 22.116], [3.118, 9.202, 21.836], [2.794, 0.45, 23.651], [3.118, 5.701, 21.834], [0.393, 2.198, 21.634], [8.049, 0.448, 23.643], [4.234, 0.45, 22.127], [7.015, 1.323, 18.935], [10.487, 9.366, 19.362], [3.924, 9.144, 18.944], [7.463, 8.123, 18.02], [4.234, 3.952, 22.125], [4.205, 7.296, 19.941], [2.948, 5.736, 19.256], [9.215, 3.854, 20.004], [0.395, 9.195, 21.634], [8.366, 2.199, 21.828], [1.647, 2.199, 23.22], [2.792, 7.45, 23.649], [9.779, 5.581, 19.262], [2.015, 2.461, 16.702], [7.983, 3.052, 16.545], [3.365, 5.242, 17.367], [1.216, 6.238, 15.163], [1.687, 2.342, 19.458], [7.761, 5.134, 14.717], [2.914, 0.998, 13.153], [0.596, 8.784, 13.075], [7.715, 7.133, 14.486], [8.538, 2.066, 19.728], [5.968, 5.39, 19.776], [6.631, 1.793, 11.999], [10.377, 3.85, 15.154], [6.633, 0.755, 9.478]]}, "structure_after_r2SCAN": {"cell_angstrom": [10.5, 10.5, 29.0], "elements": "O O Si O O O O O O O Si O O O Si Si O O Si Si O O Si Si O O Si O Si Si O Si Si Si Si Si O Si Si O Si O Si O O O O O Si O O O O O O Si O O O O O O O Si O O Si O O O O O O Hf Hf Hf O O O Hf O O O O O Hf O O O Hf Hf Hf O O O Hf O O O O O Hf O O O O O O O Hf O O O O Hf O Hf O O Hf Hf O O O Hf O O O O O Hf O Hf Hf Hf Hf O Hf O O O Hf O Hf O O O O Rb O Mg Rb Mg Mg Mg O Rb Rb", "tags": "10100010110100101111011010000011100011111111101011110000100000100001011122112221211122111112122221211212212122121111121221112222222111121112222111111111111111", "positions_angstrom": [[8.552, 8.674, 10.249], [10.096, 2.97, 6.273], [1.839, 0.453, 10.947], [10.276, 7.886, 8.396], [8.275, 9.634, 7.753], [0.673, 5.413, 7.514], [8.023, 4.588, 10.694], [6.567, 9.819, 5.608], [1.186, 6.326, 9.961], [3.234, 10.306, 11.366], [7.968, 6.648, 6.622], [3.405, 6.687, 14.426], [10.433, 0.871, 7.817], [6.603, 4.826, 8.614], [4.683, 7.388, 13.697], [10.237, 1.318, 6.263], [5.467, 4.262, 15.603], [8.289, 2.053, 13.614], [8.15, 1.483, 12.123], [1.501, 5.056, 10.922], [8.426, 7.992, 5.766], [4.064, 2.353, 11.591], [6.2, 4.726, 14.249], [3.906, 7.888, 8.172], [4.258, 7.417, 12.124], [9.047, 0.356, 5.638], [1.273, 0.52, 8.648], [5.052, 3.951, 6.792], [8.095, 9.594, 6.14], [8.754, 8.41, 8.704], [5.243, 4.259, 10.572], [5.256, 7.801, 10.939], [4.001, 3.289, 10.252], [2.573, 0.771, 6.108], [4.541, 2.48, 7.243], [5.128, 10.182, 6.273], [1.185, 0.998, 12.282], [2.303, 5.493, 13.986], [7.895, 8.907, 11.741], [5.899, 6.289, 13.763], [6.567, 5.074, 10.187], [6.272, 8.966, 11.442], [5.374, 2.282, 12.624], [2.676, 4.2, 10.202], [1.92, 5.583, 12.393], [2.347, 10.496, 7.544], [7.098, 6.851, 16.22], [4.578, 6.407, 8.023], [9.314, 3.655, 10.306], [0.129, 4.215, 11.059], [6.279, 6.602, 10.573], [8.992, 2.191, 10.911], [7.896, 7.128, 8.191], [5.435, 1.147, 6.955], [3.135, 2.264, 6.447], [9.962, 4.317, 7.235], [8.424, 10.392, 12.115], [4.354, 2.448, 8.85], [2.32, 7.533, 7.933], [6.473, 6.124, 6.265], [8.878, 5.3, 6.512], [1.109, 0.936, 5.428], [4.366, 8.297, 9.668], [0.96, 6.769, 8.408], [9.624, 3.639, 8.682], [4.681, 8.892, 7.158], [5.628, 5.337, 7.415], [1.918, 1.612, 9.668], [3.78, 10.468, 5.349], [8.318, 7.87, 12.851], [5.813, 3.77, 13.034], [0.987, 9.96, 9.862], [5.022, 5.587, 21.224], [6.277, 2.085, 22.806], [1.282, 0.27, 16.147], [3.491, 3.382, 16.167], [7.745, 5.589, 21.411], [5.022, 2.086, 21.224], [4.985, 0.336, 23.18], [2.108, 7.451, 16.258], [4.983, 7.342, 23.18], [2.865, 0.216, 14.87], [9.238, 0.377, 19.528], [3.674, 8.915, 16.87], [-0.27, 3.838, 23.172], [8.861, 7.338, 21.699], [5.014, 8.785, 14.32], [6.0, 8.825, 18.386], [5.928, 3.692, 18.197], [8.156, 1.259, 15.47], [5.022, 1.993, 18.929], [6.279, 9.084, 22.806], [3.715, 3.988, 19.559], [2.497, 2.088, 21.42], [5.025, 9.083, 21.222], [8.859, 3.838, 21.698], [-0.269, 0.337, 23.173], [9.031, 9.021, 17.386], [7.747, 9.087, 21.412], [9.067, 7.434, 19.472], [2.884, 4.036, 14.328], [3.609, 7.34, 21.71], [1.419, 7.225, 18.085], [7.426, 7.336, 23.229], [2.171, 3.838, 23.232], [4.443, 1.615, 16.887], [4.983, 3.84, 23.181], [9.199, 5.211, 17.114], [7.424, 3.838, 23.224], [1.022, 9.086, 22.805], [9.997, 0.73, 15.539], [-0.271, 7.337, 23.173], [1.178, 10.15, 18.016], [4.874, 1.37, 13.83], [7.268, 4.66, 16.919], [6.712, 0.004, 15.661], [4.725, -0.116, 15.596], [-0.227, 5.582, 21.216], [7.153, 5.892, 18.608], [1.023, 5.585, 22.804], [6.278, 5.588, 22.805], [0.85, 4.628, 18.94], [3.766, 0.367, 19.524], [1.089, 8.828, 15.475], [8.86, 0.338, 21.7], [2.494, 9.09, 21.42], [2.17, 0.338, 23.235], [2.495, 5.589, 21.418], [-0.23, 2.086, 21.218], [7.426, 0.336, 23.227], [3.611, 0.338, 21.711], [6.569, 1.043, 18.916], [10.173, 9.269, 18.959], [4.195, 9.012, 18.866], [7.567, 7.78, 17.88], [3.611, 3.84, 21.708], [3.745, 7.154, 19.556], [2.502, 5.563, 18.91], [8.731, 3.745, 19.583], [-0.228, 9.083, 21.218], [7.743, 2.087, 21.411], [1.024, 2.087, 22.804], [2.169, 7.338, 23.233], [9.56, 5.414, 19.011], [1.872, 2.309, 16.396], [8.066, 2.651, 16.846], [3.09, 5.159, 17.041], [1.143, 6.063, 14.931], [1.222, 2.078, 19.089], [7.753, 4.84, 14.648], [3.023, 0.842, 13.085], [0.675, 8.482, 12.757], [7.812, 6.891, 14.435], [8.215, 1.986, 18.837], [5.59, 5.13, 19.452], [6.574, 1.688, 11.702], [10.333, 3.679, 15.019], [5.651, 0.311, 9.642]]}, "run_times": ["melt and quench of 2 cells with the learned potential PET-MAD, 64 runs (158 atoms): 4,064 to 5,571 s each on 4 vCPUs (AMD EPYC).", "r²SCAN relaxation, 126 runs (158 atoms): 115 to 1,168 s each on 16 vCPUs (AMD EPYC, Intel Xeon).", "HSE06 single point, 4 runs (158 atoms): 514 to 966 s each on 16 vCPUs (AMD EPYC, Intel Xeon)."]}